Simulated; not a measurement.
{"formula": "Ba2Au5Ge2", "space_group": "P4/mmm", "property": "plasma frequency and Fermi velocity", "method": {"name": "r²SCAN", "program": "The DFT code and BoltzTraP2 26.3.1", "known_error": "In our tests on 28 metals, its plasma frequencies missed the measured ones by 13% in the median and were mostly too high, most of all in the magnets Fe and FeSn, at 1.7 and 2.6 times the measured."}, "notes": ["BoltzTraP2 interpolated the bands from 1372 irreducible k-points. The sums over the Fermi surface are at 300 K, without spin–orbit coupling. The plasma frequency is Drude's, unscreened. All electrons are taken to have one mean free path λ, which isn't calculated. Correlations that make electrons heavier are left out."], "structure": {"cell": {"a": 4.978, "c": 9.941}, "sites": [["Ba", "1a", 0, 0, 0], ["Ba", "1b", 0, 0, 0.5], ["Au", "1c", 0.5, 0.5, 0], ["Au", "4i", 0, 0.5, 0.2711], ["Ge", "2h", 0.5, 0.5, 0.2526]], "relaxed_in": "r²SCAN", "starting_structure": "a calculated one from the Alexandria database"}, "values": {"plasma_frequency_eV": 4.48, "rms_fermi_velocity_1e5_m_per_s": 7.61, "resistivity_times_mean_free_path_1e-16_ohm_m2": 21.2, "lowest_plasma_frequency_eV": 2.51, "highest_plasma_frequency_eV": 5.19, "resistivity_times_mean_free_path_along_best_axis_1e-16_ohm_m2": 16.6, "resistivity_times_mean_free_path_along_worst_axis_1e-16_ohm_m2": 47.7}, "ground_state": {"method": "r²SCAN", "program": "dft", "energy_above_hull_meV_per_atom": 105, "magnetic_order": "none"}, "notes_on_the_results": {"notes": ["The plasma frequency is 5.19 eV in the ab plane and 2.51 along c, with a root mean square of 4.48. On their own k-mesh, these sums have 0.36 states per eV and atom at the Fermi level.", "The resistivity times λ is 16.6 × 10⁻¹⁶ Ω m² in the ab plane and 47.7 along c, with a harmonic mean of 21.2."]}, "run_times": {"this_property": ["r²SCAN single point with band energies (9 atoms, 192 k-points, bands at 40 k-points): 22 s on 4 vCPUs (Intel Xeon).", "r²SCAN single point with band energies, 9 runs (9 atoms, 192 k-points): from 13 s (bands at 320 k-points) to 31 s (bands at 686 k-points) on 16 vCPUs, summing to 3.0 min.", "BoltzTraP2, band interpolation and Boltzmann transport, 5 runs (9 atoms, 4 bands): from 6 s (40 irreducible k-points) to 25 s (1,372 irreducible k-points) on 4 vCPUs (AMD EPYC), summing to 60 s.", "Together these used 53 vCPU-minutes."]}}